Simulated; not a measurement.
{"formula": "Rb6MnCl8", "space_group": "Fm-3m", "property": "magnetic ordering temperature, exchange couplings and magnons", "method": {"name": "r²SCAN+U+rVV10 (U = 1.7 eV on Mn) fit to collinear orders' energies, with a classical Monte Carlo", "program": "The DFT code and UppASD 6.0.2", "known_error": "On oxides and fluorides with a U it was mostly too low, and came within a quarter of the measured ordering temperature for 7 of 9 in our first test but only 1 of 11 in a second, where it gave 0.1 to 2 times the measured one, and it was far too high for a ferromagnetic iodide."}, "notes": ["These values belong to the calculated collinear order, which may well not be the real one, and another order would have others.", "The couplings are from the energies of collinear orders, with the relaxed crystal held. 4 runs were made, in cells of up to 30 atoms. The k-meshes have 8 to 16 points.", "The remaining notes are on the crystal's structure and ground state.", "In our tests on five chlorides and bromides, the gap in r²SCAN with a U was up to 1.5 eV too narrow.", "r²SCAN+U+rVV10 can choose the wrong magnetic order, or give one to a crystal that really has none."], "caution": "The crystal's structure or ground state is in some doubt; see the notes after the results.", "values": {"curie_temperature_K": null}, "structure": {"cell": {"a": 12.853}, "sites": [["Rb", "24d", 0, 0.25, 0.25], ["Mn", "4a", 0, 0, 0], ["Cl", "8c", 0.25, 0.25, 0.25], ["Cl", "24e", 0.2021, 0, 0]], "relaxed_in": "r²SCAN+U+rVV10 (U = 1.7 eV on Mn)", "starting_structure": "a guess, made by putting other elements into another crystal's structure, and relaxing or resizing it with learned potentials"}, "ground_state": {"method": "r²SCAN+U+rVV10", "program": "dft", "energy_above_hull_meV_per_atom": 36, "magnetic_order": "ferromagnetic", "kind_of_order_is_decided_in_this_method": false}, "notes_on_the_results": {"notes": ["They are fitted to E = −Σ J e·e over pairs of unit vectors, so a positive J favours parallel spins. There is 1 coupling, out to 9.1 Å, which takes in those of longer bonds. The fit misses the energies by 0.00 meV per spin, where those energies span 0.04 meV per spin. The spins are Mn 5.0 μB, by the orders' net moments.", "No coupling reaches 0.01 meV, so its spins are as good as free, and there are no values.", "The remaining notes are on the crystal's structure and ground state.", "The magnetic order is undecided, since the lowest states are too close to rank with confidence. The spins lie 9.1 Å or more apart and hardly couple, so they would be paramagnetic at all but the lowest temperatures.", "The gap depends on the order: in r²SCAN+U+rVV10 and on the same k-points, another state, with opposed spins and no net moment, has a gap that is 0.10 eV wider."]}, "run_times": {"this_property": ["r²SCAN+U+rVV10 single point, 2 runs (30 atoms, 8 k-points, spin-polarised): 17 to 18 s each on 4 vCPUs (AMD EPYC).", "r²SCAN+U+rVV10 single point, 2 runs (30 atoms, 16 k-points, spin-polarised): 6 to 7 s each on 16 vCPUs (AMD EPYC).", "Together these used 5.8 vCPU-minutes."]}}